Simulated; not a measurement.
{"formula": "NbMn2Pt3", "space_group": "P4/mmm", "property": "electric field gradients and quadrupole couplings", "method": {"name": "r²SCAN", "program": "dft", "known_error": "In our tests on 74 crystals, none a known magnet or with a U, 83 quadrupole couplings lay typically 10% from the measured ones, but small ones can be far off, and in four salts with nearly degenerate d orbitals Fe's Mössbauer splittings were mostly 1.6 to 3 times too large."}, "notes": ["Spin–orbit coupling is left out, which can move the gradients at and beside Pt. In our tests it moved some heavy elements' by next to nothing, and Bi's in Bi₂Se₃ by over half.", "The gradients are those of the magnetic state, whose order, uneven filling of the orbitals or slight distortion can give a site a gradient or an asymmetry that the structure's symmetry forbids.", "The remaining notes are on the crystal's structure and ground state.", "r²SCAN can give a metal moments that are too large, or that the real one lacks, and can choose the wrong order.", "r²SCAN's large moments on Mn made several metals' volumes over 5% too large in our tests."], "caution": "Some of these results are doubtful; see the notes after them.", "structure": {"cell": {"a": 2.824, "c": 11.451}, "sites": [["Nb", "1a", 0, 0, 0], ["Mn", "2g", 0, 0, 0.3395], ["Pt", "1d", 0.5, 0.5, 0.5], ["Pt", "2h", 0.5, 0.5, 0.1745]], "relaxed_in": "r²SCAN", "starting_structure": "a calculated one from the Alexandria database"}, "values": {"sites": null}, "ground_state": {"method": "r²SCAN", "program": "dft", "energy_above_hull_meV_per_atom": 9, "magnetic_order": "antiferromagnetic"}, "notes_on_the_results": {"notes": ["The gradients are for atoms at rest. Vzz is the tensor's principal value of largest size, in 10²¹ V/m², and η its asymmetry. A site's number counts its element's sites in the structure's order. None is given as a value, since a gradient at Pt didn't settle.", "At Pt1, Vzz = +12.7 along c and η = 0.", "The gradient at Pt2 didn't settle, since its Vzz of about +2.40 changes by 0.78 on a coarser mesh of k-points.", "By Löwdin's projections, Pt1's d orbitals hold 9.14 electrons, and dxy + dx²−y² − (dxz + dyz)/2 − dz² is −0.05, with z along the axis of Vzz. These counts move charge from anions to cations, so they compare only between sites with like neighbours, and to about 0.03 electron. A positive imbalance makes Vzz more positive, but uneven p orbitals, which aren't counted, often outweigh it.", "Vzz at other sites: Nb −0.44, Mn −0.95.", "At another element's site that isn't called unsure, a coarser mesh of k-points may change the gradient by up to a quarter, or by 0.04 × 10²¹ V/m² where it is small."]}, "run_times": {"this_property": ["r²SCAN single point with electric field gradients, 2 runs (12 atoms, spin-polarised, 800 eV cutoff): 30 s (486 k-points) and 39 s (968 k-points) on 16 vCPUs (AMD EPYC).", "r²SCAN single point (12 atoms, 486 k-points, spin-polarised): 20 s on 16 vCPUs (AMD EPYC).", "Together these used 24 vCPU-minutes."]}}